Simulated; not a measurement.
{"formula": "MgZnF4", "space_group": "C2/m", "property": "relaxed structure and formation energy", "method": {"name": "r²SCAN+rVV10", "program": "dft", "known_error": "On layered crystals in our tests, it missed measured formation enthalpies by 0.08 eV per atom and volumes by 1.9% on average; but in 131 F-rich crystals, r²SCAN+rVV10, mostly without a U, made every volume smaller than the measured one, by 6% on average. Its competing phases and elements may have used any of our builds. Put on one zero, their energies agreed within 0.13 meV per atom in nine of ten, but about one magnetic run in fifty ended in another state."}, "notes": ["A learned potential took the relaxation's first steps, and DFT finished it. No distortion of lower symmetry was looked for, except any that an order of spins or orbitals brings, so the crystal may be unstable against one.", "The hull is built from a list of measured and predicted phases of these elements, in the same method. Most of those were relaxed by a learned potential and then loosely by DFT, which in a few left the potential's cell as it was.", "A label such as F1 counts that element's sites, in the structure's order.", "The formation energy is relative to hcp Mg, hcp Zn and F₂ molecules.", "The gap of a halide in r²SCAN+rVV10 is typically 25 to 35% too narrow, by our tests."], "values": {"formation_energy_eV_per_atom": -3.123, "energy_above_hull_meV_per_atom": 122, "cohesive_energy_eV_per_atom": 4.3, "band_gap_eV": 5.54, "gap_is_direct": false, "least_direct_gap_eV": 5.67, "density_g_per_cm3": 3.92, "volume_Å3_per_atom": 11.71, "magnetic_order": "none", "dimensions_of_bonding": 2, "is_polar": false, "nearest_neighbours_Å": {"Mg–F": 2.0, "Zn–F": 2.03}, "neighbours": {"Mg": "6 F at 2.00 Å [MgF₆ octahedron, angles 79 to 101°]", "Zn": "6 F (4 at 2.03 and 2 at 2.04 Å) [ZnF₆ octahedron, angles 79 to 101°]", "F1": "1 Mg at 2.00 Å and 2 Zn at 2.03 Å", "F2": "2 Mg at 2.00 Å and 1 Zn at 2.04 Å"}, "shortest_distances_of_other_pairs_Å": {"Mg–Mg": 3.08, "Zn–Zn": 3.08, "Mg–Zn": 3.09}, "lowest_mixture_of_other_formulas": [{"formula": "MgF2", "space_group": "P4_2/mnm", "share_of_atoms": 0.5, "formation_energy_eV_per_atom": -3.872, "structure_is_from": "the Materials Project"}, {"formula": "ZnF2", "space_group": "P4_2/mnm", "share_of_atoms": 0.5, "formation_energy_eV_per_atom": -2.619, "structure_is_from": "the Materials Project"}], "energy_above_that_mixture_meV_per_atom": 122}, "structure": {"cell": {"a": 10.058, "b": 3.084, "c": 5.347, "beta": 122.11}, "sites": [["Mg", "2a", 0, 0, 0], ["Zn", "2d", 0, 0.5, 0.5], ["F", "4i", 0.1121, 0, 0.4399], ["F", "4i", 0.3891, 0, 0.0501]], "relaxed_in": "r²SCAN+rVV10", "before_relaxation": {"source": "a calculated one from the Alexandria database", "space_group": "C2/m", "cell": {"a": 10.611, "b": 3.146, "c": 5.462, "beta": 120.78}, "sites": [["Mg", "2a", 0, 0, 0], ["Zn", "2d", 0, 0.5, 0.5], ["F", "4i", 0.1058, 0, 0.4326], ["F", "4i", 0.3956, 0, 0.0561]]}}, "notes_on_the_results": {"notes": ["Through its 6 F, Mg shares edges with 2 Mg and 4 Zn. Through its 6 F, Zn shares edges with 4 Mg and 2 Zn.", "The strongest bonds, judged by their lengths, form layers, and the shortest contact between those is F–F at 2.93 Å.", "Another structure of this formula, one from Alexandria in space group Pnc2, lies 117 meV per atom below the crystal. That structure has a formation energy of −3.241 eV per atom and 10.9 Å³ per atom, and is listed with 12 atoms in its primitive cell. On its own mesh of k-points, that structure's gap is 5.5 eV in r²SCAN+rVV10.", "No moments survive from a start with parallel spins.", "The band gap is indirect, from the zone-boundary point k = (1, 0, −0.5) to Γ. The least direct gap lies at Γ. Here k is in the reciprocal axes of the conventional cell."]}, "run_times": {"relaxation_and_ground_state": ["The learned potential PET-MAD, first guess at the structure, which DFT may not use (6 atoms): 12 s on 4 vCPUs (Intel Xeon).", "r²SCAN+rVV10 single point (6 atoms, 135 k-points, spin-polarised): 6 s on 4 vCPUs (AMD EPYC).", "r²SCAN+rVV10 relaxation (6 atoms, 135 k-points, 8 steps): 9 s on 4 vCPUs (AMD EPYC).", "r²SCAN+rVV10 relaxation (6 atoms, 560 k-points, 2 steps): 6 s on 16 vCPUs (AMD EPYC).", "r²SCAN+rVV10 single point with band energies, 2 runs (6 atoms, 135 k-points): 5 s (bands at 20 k-points) and 8 s (bands at 242 k-points) on 4 vCPUs (AMD EPYC).", "Together these used 4.3 vCPU-minutes."]}}